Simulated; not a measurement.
{"formula": "La3CoGa3Sn2", "space_group": "P-62m", "property": "plasma frequency and Fermi velocity", "method": {"name": "r²SCAN", "program": "The DFT code and BoltzTraP2 26.3.1", "known_error": "In our tests on 28 metals, its plasma frequencies missed the measured ones by 13% in the median and were mostly too high, most of all in the magnets Fe and FeSn, at 1.7 and 2.6 times the measured."}, "notes": ["BoltzTraP2 interpolated the bands from 209 irreducible k-points. The sums over the Fermi surface are at 300 K, without spin–orbit coupling. The plasma frequency is Drude's, unscreened. All electrons are taken to have one mean free path λ, which isn't calculated. Correlations that make electrons heavier are left out.", "These are the figures of the magnetic order that is given, and can change much with that order.", "The remaining notes are on the crystal's structure and ground state.", "r²SCAN puts the magnetic metals Cr, Fe and Co too low in energy beside many of their compounds, so one that has been made can seem unstable, most of all where that element is among its competing phases.", "r²SCAN can give a metal moments that are too large, or that the real one lacks, and can choose the wrong order."], "structure": {"cell": {"a": 7.531, "c": 4.491}, "sites": [["La", "3f", 0.3742, 0, 0], ["Co", "1a", 0, 0, 0], ["Ga", "3g", 0.7893, 0, 0.5], ["Sn", "2d", "1/3", "2/3", 0.5]], "relaxed_in": "r²SCAN", "starting_structure": "a guess, made by putting other elements into a known structure and scaling its cell"}, "values": {"plasma_frequency_eV": 2.48, "rms_fermi_velocity_1e5_m_per_s": 3.71, "resistivity_times_mean_free_path_1e-16_ohm_m2": 32.2, "lowest_plasma_frequency_eV": 2.42, "highest_plasma_frequency_eV": 2.59, "resistivity_times_mean_free_path_along_best_axis_1e-16_ohm_m2": 28.3, "resistivity_times_mean_free_path_along_worst_axis_1e-16_ohm_m2": 34.6, "spin_polarisation_of_current_percent": 43}, "ground_state": {"method": "r²SCAN", "program": "dft", "energy_above_hull_meV_per_atom": 136, "magnetic_order": "ferromagnetic"}, "notes_on_the_results": {"notes": ["The plasma frequency is 2.42 eV in the ab plane and 2.59 along c, with a root mean square of 2.48.", "The resistivity times λ is 34.6 × 10⁻¹⁶ Ω m² in the ab plane and 28.3 along c, with a harmonic mean of 32.2.", "The mean plasma frequency is 2.10 eV for the majority spin and 1.32 eV for the minority spin, which add in squares. In these sums the two spins have 0.29 and 0.13 states per eV and atom, with root-mean-square velocities of 3.80 and 3.52 × 10⁵ m/s. With one relaxation time, the current's spin polarisation is 43%, in favour of the majority spin."]}, "run_times": {"this_property": ["r²SCAN single point with band energies, 5 runs (9 atoms, 528 k-points, spin-polarised): from 29 s (bands at 42 k-points) to 74 s (bands at 320 k-points) on 16 vCPUs (AMD EPYC), summing to 4.3 min.", "BoltzTraP2, band interpolation and Boltzmann transport, 3 runs (9 atoms): from 4 s (12 bands, 42 irreducible k-points) to 5 s (13 bands, 209 irreducible k-points) on 4 vCPUs (AMD EPYC), summing to 13 s.", "Together these used 69 vCPU-minutes."]}}